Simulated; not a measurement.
{"material": "HfO2 with Y on 6.25% of the cation sites and compensating vacancies on 1.56% of the O sites, as a (001) film at 0% biaxial strain", "series": ["Fluorite oxides with 2 Y on cation sites and 1 anion vacancy, in a cell of 32 formula units, as a (001) film at 0% strain: the host changes", "HfO2 with 2 X on cation sites and 1 anion vacancy, in a cell of 32 formula units, as a (001) film at 0% strain: the element X changes", "HfO2 with 2n Y on cation sites and n anion vacancies, in a cell of 32 formula units, as a (001) film at 0% strain: the number n changes", "HfO2 with 2 Y on cation sites and 1 anion vacancy, in a cell of 32 formula units, as a (001) film: the strain changes"], "method": "Plane-wave PAW DFT in our DFT code, with static nuclei, in a neutral periodic cell of 32 formula units, Hf30Y2O63. Structures were searched with the learned potential PET-MAD, which also proposed the steps, and relaxed on r²SCAN+rVV10's forces at the k-point (¼, ¼, ¼). Values in r²SCAN, PBEsol and LDA are each relaxed again in that functional, on its own lattice, and HSE06's are single points on the r²SCAN+rVV10 structures. Energies, gaps and charges are taken on four k-points that include Γ, after a search for lower electronic states, which also tries spin in the main method, and in the others if the gap is narrow. A gap is between the last filled and the first empty level there, a defect's included. The smooth cutoff is centred at 570 eV, or 510 eV in HSE06. The film is a bulk cell with no surfaces, whose plane is held at this strain from the same composition's stress-free polar phase (positive is tensile). It can stretch and shear out of that plane. The polar phase's long axis is a, its polar and spacer layers alternate along b, and its polar axis is c. Space groups are those of the pure oxides. Each phase was tested for a plateau by relaxing its atoms further, towards 0.001 eV/Å, and then its cell if they moved, and any fall of over 0.5 meV per formula unit was kept. The cations are in one fixed quasi-random arrangement. Coordinations are Hoppe's effective ones, with their weighted bond lengths. PET-MAD tried each compensating vacancy or guest anion on each site in turn, separately in each stress-free phase. The search for the tetragonal phase leans against forms in which Hf and Zr lose their eighth bond, and of two searches for a sevenfold phase, one that keeps it whole is preferred to one that half collapses. Each rival phase is clamped to the same plane, in the lowest of the orientations that fit it best. The polar phase has the film's named orientation, and is listed again in its own lowest one, which is the fair match for its rivals. Lattices are in the first one's axes. The orientations that are tried follow the pure phase's shape and symmetry, so with dopants or vacancies an untried one can lie lower. The other methods keep the main one's orientations, which needn't be their lowest, as the functionals differ in how far they favour a denser one. A phase that wasn't found may last in an orientation that fits less well. Two cells' levels are lined up by the mean electrostatic potential at their O atoms. There is no vibrational, surface or interface energy.", "known_errors": ["The checks against measurements give mean differences, for r²SCAN+rVV10 unless another method is named. Our marks were set beforehand. A value's is in brackets, and changes between compositions or stresses have to be within 50% of their size, with 80% going the right way.", "The polar phase's lattice constants, against measured ones of HfO2 with Ce, Y or Zr and of ZrO2: 0.6% off on 16 values (mark 1%). This met our marks.", "The HSE06 gap, against a film of Hf0.5Zr0.5O2: 6% too high on 1 value (mark 10%). This met our marks.", "The tetragonal phase's energy over the monoclinic's at 0 K, against the heats of that change in hot HfO2 and ZrO2: 28% too high on 2 values (mark 30%); the change is 98% off. This missed our marks.", "Whether the dopants with which one lab found a high remanent polarisation (Y, La, Sr, Ba, Nd, Sm and Er) favour polar over monoclinic HfO2, at 6.25%, more than those with a low one (Al, Ga, In, Mg, Co and Ni): 42 of 42 pairs go the right way. This met our marks. The order within either group wasn't tested.", "Which way HfO2's phases move with more Y, Sr, Ba, Mg or Ce, against experiment: 5 of 6 go the right way. This met our marks. The wrong one is Mg's.", "Other dopants weren't checked, nor the effects of vacancies or strain.", "VASP's r²SCAN+rVV10 differs by 6% on 23 energies (of 36 meV per formula unit on average).", "In undoped crystals, on 33 energies (of 47 meV per formula unit on average), the differences from the RPA are 6% for r²SCAN+rVV10, 33% for r²SCAN, 13% for PBEsol, 35% for LDA and 50% for HSE06.", "A doped cell's stress-free phases are searched twice, the second time harder. So a lower form may remain.", "Another quasi-random arrangement of the dopants changed 84 energies between phases by 24% on average, and 28 meV per formula unit at most."], "doubts": ["Some of these results are doubtful; see the notes after them."], "energy_over_the_polar_phase_meV_per_formula_unit": {"monoclinic (P2₁/c)": {"r²SCAN+rVV10": -27.4, "r²SCAN": -41.3, "PBEsol": -42.8, "LDA": -32.5, "HSE06": -47.0, "methods_agree_on_the_sign": "yes"}, "antipolar orthorhombic (Pbca)": {"r²SCAN+rVV10": -14.6, "r²SCAN": -11.9, "PBEsol": -10.5, "LDA": -10.3, "HSE06": -10.2, "methods_agree_on_the_sign": "yes"}, "tetragonal (P4₂/nmc)": {"r²SCAN+rVV10": 46.0, "r²SCAN": 45.4, "PBEsol": 41.3, "LDA": 39.1, "HSE06": 40.2, "methods_agree_on_the_sign": "yes"}, "best-oriented polar": {"r²SCAN+rVV10": 0.0, "r²SCAN": 0.0, "PBEsol": 0.0, "LDA": 0.0, "HSE06": 0.0, "methods_agree_on_the_sign": "too close to tell"}}, "lowest_of_these": {"r²SCAN+rVV10": "monoclinic", "r²SCAN": "monoclinic", "PBEsol": "monoclinic", "LDA": "monoclinic", "HSE06": "monoclinic"}, "changes": {"from": "HfO2 with Y on 6.25% of the cation sites and compensating vacancies on 1.56% of the O sites, stress-free", "the monoclinic (P2₁/c) phase's energy over that of the polar phase in the film's named orientation, in meV per formula unit": {"r²SCAN+rVV10": 6.0, "r²SCAN": 8.7, "PBEsol": 6.8, "LDA": 5.6, "HSE06": 11.9, "methods_agree_on_the_sign": "yes"}, "the antipolar orthorhombic (Pbca) phase's energy over that of the polar phase in the film's named orientation, in meV per formula unit": {"r²SCAN+rVV10": -0.2, "r²SCAN": -0.1, "PBEsol": -0.3, "LDA": -0.4, "HSE06": -1.4, "methods_agree_on_the_sign": "too close to tell"}, "the tetragonal (P4₂/nmc) phase's energy over that of the polar phase in the film's named orientation, in meV per formula unit": {"r²SCAN+rVV10": 5.2, "r²SCAN": 3.3, "PBEsol": 3.8, "LDA": 13.5, "HSE06": 1.0, "methods_agree_on_the_sign": "too close to tell", "note": "The other case's record lists a doubt on this."}, "the polar phase's gap, in eV": {"r²SCAN+rVV10": -0.01, "r²SCAN": 0.0, "PBEsol": 0.0, "LDA": 0.0, "HSE06": 0.0, "methods_agree_on_the_sign": "too close to tell"}, "the polar phase's last filled and first empty levels, in eV": {"HSE06": [0.0, 0.0]}}, "phases": {"polar orthorhombic (Pca2₁)": {"search": "PET-MAD relaxed 17 starts, of which 17 kept this phase, and r²SCAN+rVV10 refined 1.", "r²SCAN+rVV10": {"a_b_c_A": [5.245, 5.034, 5.073], "angles_deg": [89.7, 89.9, 90.0], "volume_per_cation_site_A3": 33.49, "by_element": {"Y": {"coordination": 6.4, "bond_A": 2.254, "bader_charge_e": 2.24}, "Hf": {"coordination": 6.7, "bond_A": 2.129, "bader_charge_e": 2.73}, "O": {"coordination": 3.4, "bond_A": 2.133, "bader_charge_e": -1.37}}, "mean_anion_shifts_from_fluorite_A": {"tetragonal_along_a": 0.342, "polar_along_c": 0.272, "antipolar_along_c": 0.272}, "mean_stress_in_the_plane_GPa": 0.1, "rms_shift_from_the_pure_phase_A": 0.09}, "r²SCAN": {"a_b_c_A": [5.261, 5.046, 5.089], "angles_deg": [89.7, 89.9, 90.0]}, "PBEsol": {"a_b_c_A": [5.241, 5.033, 5.071], "angles_deg": [89.7, 89.9, 90.0]}, "LDA": {"a_b_c_A": [5.194, 4.993, 5.026], "angles_deg": [89.7, 89.9, 90.0]}, "gap_eV": {"r²SCAN+rVV10": 3.82, "r²SCAN": 3.91, "PBEsol": 3.42, "LDA": 3.38, "HSE06": 4.94}, "lowest_sites_found": [{"what": "anion vacancy", "bonded_sites": ["Hf", "Hf", "Y"], "nearest_dopant_A": 2.0}]}, "monoclinic (P2₁/c)": {"search": "PET-MAD relaxed 20 starts, of which 20 kept this phase, and r²SCAN+rVV10 refined 3.", "r²SCAN+rVV10": {"a_b_c_A": [5.245, 5.034, 5.264], "angles_deg": [98.6, 90.0, 90.0], "volume_per_cation_site_A3": 34.36, "by_element": {"Y": {"coordination": 6.3, "bond_A": 2.234, "bader_charge_e": 2.23}, "Hf": {"coordination": 6.6, "bond_A": 2.124, "bader_charge_e": 2.72}, "O": {"coordination": 3.4, "bond_A": 2.128, "bader_charge_e": -1.36}}, "mean_stress_in_the_plane_GPa": -0.9}, "r²SCAN": {"a_b_c_A": [5.261, 5.046, 5.295], "angles_deg": [98.7, 90.0, 90.0]}, "PBEsol": {"a_b_c_A": [5.241, 5.033, 5.277], "angles_deg": [98.9, 90.0, 90.0]}, "LDA": {"a_b_c_A": [5.194, 4.993, 5.23], "angles_deg": [98.9, 90.0, 90.0]}, "gap_eV": {"r²SCAN+rVV10": 4.04, "r²SCAN": 4.11, "PBEsol": 3.62, "LDA": 3.54, "HSE06": 5.15}, "last_filled_and_first_empty_levels'_shifts_from_the_polar_phase_eV": {"HSE06": [-0.07, 0.15]}, "lowest_sites_found": [{"what": "anion vacancy", "bonded_sites": ["Hf", "Hf", "Y"], "nearest_dopant_A": 2.1}]}, "antipolar orthorhombic (Pbca)": {"search": "PET-MAD relaxed 18 starts, of which 18 kept this phase, and r²SCAN+rVV10 refined 2.", "r²SCAN+rVV10": {"a_b_c_A": [5.245, 5.034, 5.062], "angles_deg": [89.6, 90.4, 90.0], "volume_per_cation_site_A3": 33.41, "by_element": {"Y": {"coordination": 6.9, "bond_A": 2.286, "bader_charge_e": 2.25}, "Hf": {"coordination": 6.7, "bond_A": 2.129, "bader_charge_e": 2.73}, "O": {"coordination": 3.4, "bond_A": 2.134, "bader_charge_e": -1.37}}, "mean_stress_in_the_plane_GPa": 1.0}, "r²SCAN": {"a_b_c_A": [5.261, 5.046, 5.077], "angles_deg": [89.6, 90.5, 90.0]}, "PBEsol": {"a_b_c_A": [5.241, 5.033, 5.06], "angles_deg": [89.6, 90.4, 90.0]}, "LDA": {"a_b_c_A": [5.194, 4.993, 5.016], "angles_deg": [89.6, 90.4, 90.0]}, "gap_eV": {"r²SCAN+rVV10": 4.43, "r²SCAN": 4.5, "PBEsol": 3.93, "LDA": 3.9, "HSE06": 5.54}, "last_filled_and_first_empty_levels'_shifts_from_the_polar_phase_eV": {"HSE06": [-0.12, 0.48]}, "lowest_sites_found": [{"what": "anion vacancy", "bonded_sites": ["Hf", "Hf", "Hf", "Hf"], "nearest_dopant_A": 4.1}]}, "tetragonal (P4₂/nmc)": {"search": "PET-MAD relaxed 17 starts, of which 13 kept this phase, and r²SCAN+rVV10 refined 3.", "r²SCAN+rVV10": {"a_b_c_A": [5.245, 5.034, 5.087], "angles_deg": [91.6, 88.3, 90.0], "volume_per_cation_site_A3": 33.55, "by_element": {"Y": {"coordination": 7.1, "bond_A": 2.304, "bader_charge_e": 2.26}, "Hf": {"coordination": 6.5, "bond_A": 2.128, "bader_charge_e": 2.73}, "O": {"coordination": 3.3, "bond_A": 2.137, "bader_charge_e": -1.37}}, "mean_stress_in_the_plane_GPa": 0.4, "rms_shift_from_the_pure_phase_A": 0.28, "share_of_Hf_and_Zr_with_eight_bonds_of_those_that_vacancies_allow": 0.19}, "r²SCAN": {"a_b_c_A": [5.261, 5.046, 5.101], "angles_deg": [91.6, 88.2, 90.0]}, "PBEsol": {"a_b_c_A": [5.241, 5.033, 5.086], "angles_deg": [91.7, 88.1, 90.0]}, "LDA": {"a_b_c_A": [5.194, 4.993, 5.041], "angles_deg": [91.7, 88.3, 90.0]}, "gap_eV": {"r²SCAN+rVV10": 4.9, "r²SCAN": 4.91, "PBEsol": 4.32, "LDA": 4.29, "HSE06": 6.08}, "last_filled_and_first_empty_levels'_shifts_from_the_polar_phase_eV": {"HSE06": [-0.03, 1.11]}, "lowest_sites_found": [{"what": "anion vacancy", "bonded_sites": ["Hf", "Hf", "Hf", "Hf"], "nearest_dopant_A": 4.1}]}, "non-polar orthorhombic (Pbcn)": {"search": "PET-MAD relaxed 19 starts, of which 16 kept this phase, and r²SCAN+rVV10 refined 1.", "not_found": "In r²SCAN+rVV10 it relaxed to a structure nearer to the monoclinic phase. It ended 0.12 Å rms from the pure monoclinic phase, with 0 atoms over 0.7 Å from its sites, and 17% of the way to the tetragonal phase. That end lies at +1.9 meV per formula unit from the polar phase."}, "best-oriented polar": {"search": "PET-MAD relaxed 18 starts, of which 18 kept this phase, and r²SCAN+rVV10 refined 2.", "r²SCAN+rVV10": {"a_b_c_A": [5.245, 5.034, 5.073], "angles_deg": [89.7, 89.9, 90.0], "volume_per_cation_site_A3": 33.49, "by_element": {"Y": {"coordination": 6.4, "bond_A": 2.254, "bader_charge_e": 2.24}, "Hf": {"coordination": 6.7, "bond_A": 2.129, "bader_charge_e": 2.73}, "O": {"coordination": 3.4, "bond_A": 2.133, "bader_charge_e": -1.37}}, "mean_stress_in_the_plane_GPa": 0.1}, "r²SCAN": {"a_b_c_A": [5.261, 5.046, 5.089], "angles_deg": [89.7, 89.9, 90.0]}, "PBEsol": {"a_b_c_A": [5.241, 5.033, 5.071], "angles_deg": [89.7, 89.9, 90.0]}, "LDA": {"a_b_c_A": [5.194, 4.993, 5.026], "angles_deg": [89.7, 89.9, 90.0]}, "gap_eV": {"r²SCAN+rVV10": 3.82, "r²SCAN": 3.91, "PBEsol": 3.42, "LDA": 3.38, "HSE06": 4.94}, "last_filled_and_first_empty_levels'_shifts_from_the_polar_phase_eV": {"HSE06": [0.0, 0.0]}}}, "r²SCAN+rVV10_structure_of_the_polar_phase": {"cell_A": [[10.489, 0.0, 0.0], [0.0, 10.069, 0.0], [0.01, 0.053, 10.146]], "fractional_positions": {"Y": "0.0119 0.0044 0.0031; 0.2348 0.5131 0.2572", "Hf": "0.0157 0.0093 0.4985; 0.9819 0.2444 0.2503; 0.9810 0.2418 0.7503; 0.0160 0.5095 0.0005; 0.0155 0.5094 0.5031; 0.9843 0.7416 0.2498; 0.9824 0.7393 0.7493; 0.2342 0.0129 0.2535; 0.2317 0.0051 0.7459; 0.2598 0.2314 0.9814; 0.2647 0.2403 0.5025; 0.2333 0.5088 0.7500; 0.2661 0.7421 0.9984; 0.2662 0.7446 0.5022; 0.5165 0.0081 0.0025; 0.5174 0.0062 0.5033; 0.5014 0.2357 0.2585; 0.4851 0.2412 0.7512; 0.5143 0.5101 0.9963; 0.5135 0.5124 0.4966; 0.4838 0.7446 0.2486; 0.4837 0.7412 0.7499; 0.7396 0.0073 0.2501; 0.7338 0.0082 0.7517; 0.7658 0.2434 0.0003; 0.7680 0.2422 0.5020; 0.7320 0.5121 0.2495; 0.7318 0.5087 0.7477; 0.7672 0.7382 0.9960; 0.7666 0.7424 0.4999", "O": "0.1426 0.1540 0.1273; 0.1172 0.1493 0.3748; 0.1310 0.1443 0.6224; 0.1217 0.1488 0.8662; 0.0673 0.4067 0.1766; 0.1771 0.4082 0.4453; 0.0635 0.4127 0.6874; 0.1875 0.4119 0.9380; 0.1267 0.6563 0.1216; 0.1150 0.6490 0.3791; 0.1339 0.6446 0.6256; 0.1167 0.6410 0.8729; 0.0700 0.9143 0.2005; 0.1881 0.9173 0.4369; 0.0654 0.9086 0.6784; 0.1888 0.9056 0.9211; 0.3847 0.1389 0.1257; 0.3719 0.1091 0.3751; 0.3848 0.1075 0.6244; 0.3680 0.0986 0.8728; 0.4176 0.3535 0.4057; 0.3155 0.3376 0.6817; 0.4280 0.3414 0.9298; 0.3860 0.6103 0.1223; 0.3720 0.6184 0.3801; 0.3821 0.6039 0.6262; 0.3665 0.6065 0.8736; 0.3214 0.8515 0.1731; 0.4336 0.8457 0.4280; 0.3193 0.8399 0.6785; 0.4381 0.8389 0.9301; 0.6376 0.1436 0.1279; 0.6217 0.1425 0.3802; 0.6345 0.1454 0.6282; 0.6129 0.1446 0.8787; 0.5528 0.4092 0.1753; 0.6741 0.4049 0.4240; 0.5641 0.4082 0.6741; 0.6792 0.4088 0.9263; 0.6324 0.6446 0.1241; 0.6168 0.6461 0.3737; 0.6309 0.6441 0.6224; 0.6177 0.6451 0.8725; 0.5670 0.9156 0.1833; 0.6845 0.9097 0.4300; 0.5665 0.9100 0.6806; 0.6827 0.9119 0.9329; 0.8796 0.1145 0.1314; 0.8675 0.1059 0.3780; 0.8834 0.1052 0.6252; 0.8594 0.1125 0.8717; 0.8119 0.3453 0.1801; 0.9295 0.3431 0.4294; 0.8158 0.3420 0.6776; 0.9345 0.3388 0.9320; 0.8810 0.6051 0.1240; 0.8645 0.6055 0.3736; 0.8809 0.6057 0.6243; 0.8651 0.5972 0.8730; 0.8204 0.8431 0.1737; 0.9329 0.8397 0.4315; 0.8142 0.8397 0.6794; 0.9287 0.8278 0.9225"}}, "notes_on_the_results": {"doubts": ["The cell that is listed as tetragonal is so only on average. It has distorted with the cell's own period, and only 19% of the Hf and Zr that could have eight bonds keep them. An undistorted tetragonal phase would lie higher."]}, "run_times": ["one phase's search with PET-MAD, and its r²SCAN+rVV10 relaxations in our DFT code, 5 runs (95 atoms): 661 to 1,658 s each on 4 vCPUs (AMD EPYC).", "one phase's search with PET-MAD, and its r²SCAN+rVV10 relaxations in our DFT code, 5 runs (95 atoms): 1,033 to 1,772 s each on 8 vCPUs (AMD EPYC).", "tighter r²SCAN+rVV10 relaxations of the phases in our DFT code, 6 runs (95 atoms): 69 to 303 s each on 8 vCPUs (AMD EPYC 9755, Intel Xeon, Intel Xeon 6975P-C).", "one phase's r²SCAN+rVV10 relaxations in our DFT code as a clamped film, with starts and steps from PET-MAD, 6 runs (95 atoms): 191 to 1,889 s each on 8 vCPUs (AMD EPYC 9755, Intel Xeon).", "r²SCAN+rVV10 single points in our DFT code, with a search for lower electronic states and Bader charges (95 atoms): 2,129 s on 8 vCPUs (AMD EPYC 9755).", "the phases, bands and saddle relaxed again in r²SCAN, in our DFT code, with steps from PET-MAD (95 atoms): 3,495 s on 8 vCPUs (AMD EPYC 9755).", "tighter r²SCAN relaxations of the phases in our DFT code (95 atoms): 371 s on 8 vCPUs (AMD EPYC 9755).", "r²SCAN single points in our DFT code, with a search for lower electronic states (95 atoms): 1,318 s on 8 vCPUs (Intel Xeon 6975P-C).", "the phases, bands and saddle relaxed again in PBEsol, in our DFT code, with steps from PET-MAD (95 atoms): 3,268 s on 8 vCPUs (AMD EPYC 9755).", "tighter PBEsol relaxations of the phases in our DFT code (95 atoms): 257 s on 8 vCPUs (AMD EPYC 9755).", "PBEsol single points in our DFT code, with a search for lower electronic states (95 atoms): 258 s on 8 vCPUs (AMD EPYC 9755).", "the phases, bands and saddle relaxed again in LDA, in our DFT code, with steps from PET-MAD (95 atoms): 3,344 s on 8 vCPUs (AMD EPYC 9755).", "tighter LDA relaxations of the phases in our DFT code (95 atoms): 212 s on 8 vCPUs (AMD EPYC 9755).", "LDA single points in our DFT code, with a search for lower electronic states (95 atoms): 260 s on 8 vCPUs (AMD EPYC 9755).", "HSE06 single points in our DFT code, with a search for lower electronic states (95 atoms): 77 s on one H100."]}